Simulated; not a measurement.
{"formula": "Sc5TiAs6", "space_group": "C2/m", "property": "plasma frequency and Fermi velocity", "method": {"name": "r²SCAN", "program": "The DFT code and BoltzTraP2 26.3.1", "known_error": "In our tests on 28 metals, its plasma frequencies missed the measured ones by 13% in the median and were mostly too high, most of all in the magnets Fe and FeSn, at 1.7 and 2.6 times the measured."}, "notes": ["BoltzTraP2 interpolated the bands from 256 irreducible k-points. The sums over the Fermi surface are at 300 K, without spin–orbit coupling. The plasma frequency is Drude's, unscreened. All electrons are taken to have one mean free path λ, which isn't calculated. Correlations that make electrons heavier are left out."], "values": {"plasma_frequency_eV": 3.13, "rms_fermi_velocity_1e5_m_per_s": 5.54, "resistivity_times_mean_free_path_1e-16_ohm_m2": 28.5, "lowest_plasma_frequency_eV": 3.0, "highest_plasma_frequency_eV": 3.25, "resistivity_times_mean_free_path_along_best_axis_1e-16_ohm_m2": 26.2, "resistivity_times_mean_free_path_along_worst_axis_1e-16_ohm_m2": 30.9}, "structure": {"cell": {"a": 6.633, "b": 11.486, "c": 6.636, "beta": 109.5}, "sites": [["Sc", "2a", 0, 0, 0], ["Sc", "4g", 0, 0.3311, 0], ["Sc", "4h", 0, 0.1661, 0.5], ["Ti", "2d", 0, 0.5, 0.5], ["As", "4i", 0.257, 0, 0.7463], ["As", "8j", 0.2442, 0.3372, 0.7446]], "relaxed_in": "r²SCAN", "starting_structure": "a calculated one from the Alexandria database"}, "ground_state": {"method": "r²SCAN", "program": "dft", "energy_above_hull_meV_per_atom": 20, "magnetic_order": "none"}, "notes_on_the_results": {"notes": ["The plasma frequency is 3.25 eV at 7° from the normal to the bc plane, 3.13 at 7° from c and 3.00 along b, with a root mean square of 3.13. On their own k-mesh, these sums have 0.24 states per eV and atom at the Fermi level.", "The resistivity times λ is 26.2 × 10⁻¹⁶ Ω m² at 2° from the normal to the bc plane, 29.0 at 2° from c and 30.9 along b, with a harmonic mean of 28.5."]}, "run_times": {"this_property": ["r²SCAN single point with band energies, 3 runs (12 atoms, 192 k-points): from 12 s (bands at 94 k-points) to 26 s (bands at 320 k-points) on 16 vCPUs (AMD EPYC), summing to 56 s.", "BoltzTraP2, band interpolation and Boltzmann transport, 2 runs (12 atoms, 6 bands): 4 s (94 irreducible k-points) and 4 s (256 irreducible k-points) on 4 vCPUs (AMD EPYC).", "Together these used 15 vCPU-minutes."]}}